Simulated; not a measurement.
{"formula": "SrAgScS3", "space_group": "P2_1/m", "property": "electric field gradients and quadrupole couplings", "method": {"name": "r²SCAN", "program": "dft", "known_error": "In our tests on 74 crystals, 83 quadrupole couplings of various elements lay typically 10% from the measured ones, and within 25% four times in five, though small ones can be far off."}, "notes": ["The gradients are for atoms at rest. Vzz is the tensor's principal value of largest size. A coupling is the size of eQVzz/h, for the isotope's tabulated quadrupole moment Q (Stone, IAEA, INDC(NDS)-0833, 2021). A site's number counts its element's sites in the structure's order.", "The remaining notes are on the crystal's structure and ground state.", "r²SCAN puts Cu's and Ag's filled d levels too high, so such a compound's gap is typically 0.6 to 1.1 eV too narrow, and can close."], "caution": "Some of these results are doubtful; see the notes after them.", "structure": {"cell": {"a": 7.842, "b": 3.927, "c": 8.855, "beta": 106.18}, "sites": [["Ag", "2e", 0.1014, 0.25, 0.091], ["Sr", "2e", 0.2164, 0.25, 0.7491], ["Sc", "2e", 0.6764, 0.25, 0.6573], ["S", "2e", 0.1045, 0.25, 0.3717], ["S", "2e", 0.5519, 0.25, 0.3556], ["S", "2e", 0.7226, 0.25, 0.9664]], "relaxed_in": "r²SCAN", "starting_structure": "a calculated one from the Alexandria database"}, "values": {"sites": {"Ag": {"Vzz_1e21_V_per_m2": 6.01, "asymmetry": 0.05}, "Sr": {"Vzz_1e21_V_per_m2": 1.84, "asymmetry": 0.09, "isotope": "87Sr", "quadrupole_coupling_size_MHz": 13.6, "highest_NQR_line_MHz": 2.26}, "Sc": {"Vzz_1e21_V_per_m2": -1.51, "asymmetry": 0.83, "Vzz_axis": "along c (towards a neighbouring S)", "isotope": "45Sc", "quadrupole_coupling_size_MHz": 8.03, "highest_NQR_line_MHz": 1.59}, "S1": {"Vzz_1e21_V_per_m2": 3.6, "asymmetry": 0.56, "isotope": "33S", "quadrupole_coupling_size_MHz": 6.04, "highest_NQR_line_MHz": 3.18}, "S2": {"Vzz_1e21_V_per_m2": -1.76, "asymmetry": 0.73, "isotope": "33S", "quadrupole_coupling_size_MHz": 2.95, "highest_NQR_line_MHz": 1.6}, "S3": {"Vzz_1e21_V_per_m2": 5.65, "asymmetry": 0.45, "isotope": "33S", "quadrupole_coupling_size_MHz": 9.48, "highest_NQR_line_MHz": 4.9}}}, "ground_state": {"method": "r²SCAN", "program": "dft", "energy_above_hull_meV_per_atom": 45, "magnetic_order": "none"}, "notes_on_the_results": {"notes": ["Where the asymmetry is near 1, Vzz's sign and axis say little."]}, "run_times": {"this_property": ["r²SCAN single point with electric field gradients (12 atoms, 150 k-points): 20 s on 4 vCPUs (AMD EPYC)."]}}